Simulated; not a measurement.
{"formula": "Zr2CoPTe", "space_group": "P6_3/mmc", "property": "Bader charges", "method": {"name": "r²SCAN, with Bader's analysis of the density", "program": "our DFT code", "known_error": "In our tests on over 100 crystals, our DFT code's and VASP's mean charges of an element differed by 0.01 e in the median, and by about 0.3 e at most, in perchlorates, where our DFT code's match a calculation with all the electrons."}, "notes": ["A Bader charge is not an oxidation state: in a salt it's usually smaller, and in an alloy it also counts how the atoms share the space.", "Our own script averages the atoms' charges, and gives any maximum of the density on a bond between two like atoms of a non-metal or metalloid to those atoms.", "Electrons between the atoms, as in an electride, count as an atom's unless the density has a maximum there.", "The values leave out spin–orbit coupling.", "The remaining notes are on the crystal's structure and ground state.", "r²SCAN can give a metal moments that are too large, or that the real one lacks, and can choose the wrong order."], "values": {"mean_charges_e": {"Zr": 1.59, "Co": -0.65, "P": -1.34, "Te": -1.19}, "mean_basin_volumes_Å3": {"Zr": 14.7, "Co": 13.4, "P": 18.3, "Te": 32.4}}, "structure": {"cell": {"a": 3.794, "c": 15.02}, "sites": [["Zr", "4f", "1/3", "2/3", 0.639], ["Co", "2b", 0, 0, 0.25], ["P", "2c", "1/3", "2/3", 0.25], ["Te", "2a", 0, 0, 0]], "relaxed_in": "r²SCAN", "starting_structure": "a calculated one, made by putting other elements into a structure from the Materials Project or the Crystallography Open Database and relaxing it with the learned potential PET-OMat"}, "ground_state": {"method": "r²SCAN", "program": "our DFT code", "energy_above_hull_meV_per_atom": 43, "magnetic_order": "antiferromagnetic"}, "run_times": {"this_property": ["Our DFT code, r²SCAN single point with Bader charges (10 atoms, 676 k-points, spin-polarised): 42 s on 16 vCPUs (AMD EPYC)."]}}